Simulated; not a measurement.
{"formula": "C10H18N4O2", "space_group": "P2_12_12", "property": "orbital make-up of the electronic states", "method": {"name": "r²SCAN+rVV10, with Löwdin's projections of the states", "program": "our DFT code", "known_error": "In our tests on 61 crystals, our DFT code and VASP agreed within 0.05 eV on a centre and 1 point on a share nine times in ten, but another choice of orbitals often changes a share by 10 to 60% of itself, and typically moves a centre by 0.1 eV, or by 0.3 for an early metal's d and 0.7 for a metal's p."}, "notes": ["Our DFT code projects the states on free atoms' orbitals, made orthogonal by Löwdin's method, and our own script averages over energy, so counts and shares are approximate.", "A shell's centre is the mean energy of the middle 80% of its filled states, over all its element's atoms, and its marks are the means around their 10% and 90% points. Its count includes its share of the bonds, so a formally empty shell has one too.", "What a shell has below the lowest energy that is counted, as in the 2s bands of N, O and F, is left out, so its count can be short.", "Energies are from the valence-band top, and states are counted down to −12 eV. A shell may have gaps between its marks, so its centre is a mean and needn't be a level. Weight in a distant band can pull a mark far out, and the centre too.", "The shares of the highest filled and the lowest empty state are means over any states that are degenerate with them. Those within 0.3 eV can differ, since a flatter band nearby can outweigh that state.", "The rest of the states lies in shells that aren't named, such as most elements' outer s, or in no orbital, as between the atoms.", "The remaining notes are on the crystal's structure and ground state.", "In a crystal of molecules, the gap in r²SCAN+rVV10 was typically 35 to 45% narrower than by G₀W₀ in our tests."], "caution": "The crystal's structure or ground state is in some doubt; see the notes after the results.", "structure": {"cell": {"a": 7.049, "b": 9.553, "c": 7.738}, "sites": [["C", "4c", 0.1187, 0.2057, 0.0983], ["C", "4c", 0.12, 0.675, 0.7079], ["C", "4c", 0.189, 0.9255, 0.6291], ["C", "4c", 0.2261, 0.6017, 0.8553], ["C", "4c", 0.2323, 0.2774, 0.372], ["H", "4c", 0.0334, 0.8648, 0.4098], ["H", "4c", -0.0008, 0.1573, 0.0314], ["H", "4c", -0.0159, 0.35, 0.2591], ["H", "4c", -0.0019, 0.7337, 0.7564], ["H", "4c", 0.0682, 0.602, 0.6104], ["H", "4c", 0.1759, 0.2896, 0.0162], ["H", "4c", 0.1361, 0.5768, 0.9654], ["H", "4c", 0.2103, 0.004, 0.1904], ["H", "4c", 0.2047, 0.248, 0.5068], ["O", "4c", 0.2332, 0.015, 0.7358], ["N", "4c", 0.0598, 0.9431, 0.5021], ["N", "4c", 0.0602, 0.2596, 0.2685]], "relaxed_in": "r²SCAN+rVV10", "starting_structure": "a measured one from the Crystallography Open Database"}, "values": {"filled_shells": {"C 2p": {"electrons_per_atom": 2.7, "centre_eV": -5.06, "lower_mark_eV": -9.1, "upper_mark_eV": -2.7}, "H 1s": {"electrons_per_atom": 0.7, "centre_eV": -5.65, "lower_mark_eV": -9.9, "upper_mark_eV": -2.3}, "O 2p": {"electrons_per_atom": 4.7, "centre_eV": -3.19, "lower_mark_eV": -6.5, "upper_mark_eV": -0.7}, "N 2p": {"electrons_per_atom": 3.7, "centre_eV": -4.94, "lower_mark_eV": -9.9, "upper_mark_eV": -0.4}}, "shares_within_0.3_eV_of_the_valence_band_top_percent": {"N 2p": 55, "O 2p": 18, "C 2p": 11, "H 1s": 9, "the rest": 7}, "shares_within_0.3_eV_of_the_conduction_band_bottom_percent": {"C 2p": 52, "O 2p": 21, "N 2p": 10, "H 1s": 8, "the rest": 9}, "shares_of_the_highest_filled_state_percent": {"N 2p": 52, "O 2p": 23, "C 2p": 12, "H 1s": 9, "the rest": 5}, "shares_of_the_lowest_empty_state_percent": {"C 2p": 49, "O 2p": 21, "H 1s": 10, "N 2p": 9, "the rest": 10}}, "ground_state": {"method": "r²SCAN+rVV10", "program": "our DFT code", "energy_above_hull_meV_per_atom": 162, "magnetic_order": "none"}, "notes_on_the_results": {"notes": ["The remaining notes are on the crystal's structure and ground state.", "Its volume ends 10% smaller and its cell's a ends 8% shorter than in the measured structure from which it began. The calculation leaves out thermal and zero-point expansion."]}, "run_times": {"this_property": ["Our DFT code, r²SCAN+rVV10 single point with density of states (68 atoms, 48 k-points, 336-point k-mesh for the density of states): 3.2 min on 16 vCPUs (Intel Xeon)."]}}